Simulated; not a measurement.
{"formula": "Ag2CdSiTe4", "space_group": "I-42m", "property": "vacancy", "of": {"defect": "Si vacancy", "charge": 0}, "method": {"name": "r²SCAN+rVV10 supercell, relaxed in a fixed cell", "program": "dft", "known_error": "In 25 pure metals the vacancy's energy was 0.3 eV from the measured one on average and up to 1.1 eV off, and five vacancies other than O's in compounds with a gap were 0.2 to 1.1 eV too low; no alloy or metallic compound was checked, and of magnetic compounds only two oxides, whose O vacancies were 0.3 and 0.9 eV too high."}, "notes": ["It is in a supercell of 64 atoms that repeats every 12.5 Å.", "In the compound the chemical potential of Si is at most its element's, and wherever it is lower, the vacancy costs less by as much.", "Only the neutral defect was calculated, though in a crystal with a gap a charged one may cost less.", "The values leave out spin–orbit coupling.", "The remaining notes are on the crystal's structure and ground state.", "r²SCAN+rVV10 puts Cu's and Ag's filled d levels too high, so such a compound's gap is typically 0.6 to 1.1 eV too narrow, and can close.", "With spin–orbit coupling a gap in r²SCAN+rVV10 is usually too narrow, so it needn't be nearer the real one than the gap without."], "caution": "Some of these results are doubtful; see the notes after them.", "values": {"formation_energy_with_its_atom_put_in_its_element_eV": 2.38, "the_same_with_no_atom_moved_eV": 2.89, "element_as": "Si (space group Fd-3m)", "change_of_net_moment_muB": 2.1}, "structure": {"cell": {"a": 6.269, "c": 12.613}, "sites": [["Ag", "4d", 0, 0.5, 0.25], ["Cd", "2a", 0, 0, 0], ["Si", "2b", 0, 0, 0.5], ["Te", "8i", 0.2276, 0.2276, 0.3785]], "relaxed_in": "r²SCAN+rVV10", "starting_structure": "a calculated one, made by putting other elements into a structure from the Materials Project or the Crystallography Open Database and relaxing it with the learned potential PET-OMat"}, "ground_state": {"method": "r²SCAN+rVV10", "program": "dft", "energy_above_hull_meV_per_atom": 13, "magnetic_order": "none"}, "notes_on_the_results": {"notes": ["The energy with no atom moved is rough, since it adds the gain by relaxing as found on the relaxation's coarser k-points.", "Relaxing moves the nearest atoms: 4 Te by 0.15 to 0.41 Å inwards. The only distance that shortens by 0.4 Å or more, to under 3.6 Å, is Te–Te, from 4.19 to 3.47 Å.", "The crystal's gap in r²SCAN+rVV10 is 0.66 eV, and the vacancy leaves 4.0 empty states about 0.1 eV above the valence band.", "The final run's finer k-points raised the vacancy's energy by 0.08 eV, which is included. A learned potential (PET-OMat) gave DFT its first guess, and found no other low minimum by pushing the atoms around this vacancy. Five further starting structures for DFT had a new bond or two between the vacancy's anions, or one anion moved into the empty site. One of the first kind gave the lowest form. Also relaxed: the same site from its first guess, 0.01 eV higher (its largest move is Te's 0.29 Å); the same site from a starting structure with an anion in the empty site, 0.22 eV higher (its largest move is Te's 1.58 Å and its shortest new contact is Te–Te at 2.84 Å)."]}, "run_times": {"this_property": ["The learned potential PET-OMat, relaxations of a supercell with a vacancy (63 atoms, 1 defect position): 38 s on 16 vCPUs (AMD EPYC).", "r²SCAN+rVV10 relaxation in a fixed cell, 12 runs (9 k-points): from 60 s (63 atoms, 6 steps) to 3.1 min (63 atoms, spin-polarised, 7 steps) on 16 vCPUs (AMD EPYC), summing to 23 min.", "r²SCAN+rVV10 single point, 28 runs: from 44 s to 4.9 min (both of those: 63 atoms, 9 k-points, spin-polarised) on 16 vCPUs, summing to 52 min.", "r²SCAN+rVV10 single point (8 atoms, 72 k-points): 9 s on 4 vCPUs (AMD EPYC).", "Together these used 20 vCPU-hours.", "Its runs, timed or not, include those on the perfect crystal, but not any shared ones behind its element's energy."]}}